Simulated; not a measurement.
{"molecule": "Si(O)H", "what": "The cross section and rate for the ionisation of hydridooxosilicon by electrons, with its polarisability, in the gas", "formula": "HOSi", "about": "Each species is calculated as one molecule in vacuum, in its lowest form found. Molecules are chosen to fill series, and some have never been made.", "series": ["The ions of M(O)H, in the gas", "The ions of Si(O)X, in the gas", "The ions of Si(O)Hₙ, in the gas"], "method": {"structure": "The lowest form found of the neutral, a doublet, from starts that the learned potential OrbMol-v2 proposed. It was relaxed in ωB97X-D3(BJ), in PySCF.", "cross_section": "The binary-encounter-Bethe (BEB) model of Kim and Rudd (Phys. Rev. A 50, 3954), a formula with no fitted constant, on the binding and kinetic energies of Hartree–Fock orbitals from PySCF 2.15.1. Those are in def2-TZVP. The level with the largest share (97%) of the orbital that ωB97X-D3(BJ)'s ion lacks is moved to ωB97M-V's vertical ionisation energy, as is any that lies above that, and the others keep Hartree–Fock's energies, which are often too deep. The rates depend strongly on those levels, so they're rougher than the peak. It's the total over all the ions that a collision gives, but leaves out excitation followed by autoionisation. Orbitals of like energies are listed together. Atoms beyond Ne have that basis uncontracted, and SBKJC core potentials, after Huo and Kim (Chem. Phys. Lett. 319, 576). Ionisation from those cores is left out.", "on_G₀W₀'s_levels": "The same sum, on ωB97X-D3(BJ)'s orbitals in that basis, with their binding energies from PySCF's G₀W₀ (density-fitted, by analytic continuation), and with no level moved. Each estimates a band of the photoelectron spectrum, without spin–orbit coupling, though beyond about 20 eV a real band often breaks up into satellites. Levels that DFT puts deeper than 40 eV only keep DFT's energies, and are marked so. A level's make-up is Löwdin's, in the free atoms' orbitals. Each spin has levels of its own, which only roughly stand for the ion's multiplets.", "dipole_and_polarisability": "ωB97M-V without its VV10 term, in PySCF, with all electrons in x2c-TZVPPall and diffuse functions. The polarisability is the electronic part alone, from the dipole in small static fields."}, "checks_against_measurements": ["On 13 measured peak cross sections of main-group molecules (etchants, CO2 and halides of Si, Ga, Ge and Sn), BEB on Hartree–Fock's levels is off by a mean of 1.54 Å² (20.6%), and it misses the limits that were set beforehand (20% in values, 50% in their differences, and 85% of those with the right sign). Its mean signed error is -9.8%, and its largest is 3.71 Å². Its differences between related molecules are 38% off, and 10 of the 11 that are clearly not zero have the right sign. On those 13, BEB on G₀W₀'s levels is off by 22.7%, and misses the limits too. On 7 more (alcohols, oxides of nitrogen and C2H2), which are too few to judge, the two are off by 12.5% and 20.6%, or 16.1% and 19.5% with a rough value for SiMe4.", "The rates, and the cross sections away from the peak, aren't checked.", "On 240 measured photoelectron bands up to 20 eV, of 50 small closed-shell molecules with no metal (matched in order), G₀W₀ is off by a mean of 0.24 eV (1.6%) and at most 1.0 eV, which passes the limit of 3% that was set beforehand. On 58 measured first bands of closed shells, many with heavy atoms, G₀W₀ is off by a mean of 0.15 eV (1.3%) and at most 0.5 eV, which passes the limit of 3% that was set beforehand. Radicals' aren't checked.", "On 16 measured polarisabilities (of hydrides, halides, three metallocenes and OsO4), ωB97M-V is off by a mean of 0.31 Å³ (3.6%), which passes the limit of 6% that was set beforehand, as do its trends. It had no case like this one, so this counts as unchecked."], "vertical_ionisation_energy_eV": {"ωB97M-V": 9.74, "PBE0-D3(BJ)": 9.91, "r²SCAN-D4": 9.88, "B2GP-PLYP-D3(BJ)": 9.68, "CCSD(T)": 9.6}, "Hartree–Fock_orbitals_[binding_eV,kinetic_eV,electrons]": [[10.7, 26.3, 1, "moved to the ionisation energy"], [12.0, 46.4, 1], [12.6, 48.2, 2], [13.6, 50.9, 1], [13.8, 44.0, 1], [15.2, 47.3, 1], [17.2, 25.6, 1], [18.7, 20.2, 1], [33.7, 71.4, 1], [34.5, 73.4, 1], [558.5, 794.6, 2]], "BEB_cross_section_Å²": {"10 eV": 0.0198, "12 eV": 0.182, "15 eV": 0.71, "20 eV": 1.81, "30 eV": 3.39, "50 eV": 4.62, "70 eV": 4.9, "100 eV": 4.77, "200 eV": 3.81, "500 eV": 2.25, "1000 eV": 1.36}, "its_peak": {"eV": 74, "Å²": 4.9}, "BEB_rate_coefficient_for_Maxwellian_electrons_m³_per_s": {"kT = 2 eV": {"value": 1.2e-16, "with_the_methods'_highest_and_lowest_ionisation_energies": [1.1e-16, 1.2e-16]}, "kT = 3 eV": {"value": 9.7e-16, "with_the_methods'_highest_and_lowest_ionisation_energies": [9.3e-16, 1e-15]}, "kT = 5 eV": {"value": 6.5e-15, "with_the_methods'_highest_and_lowest_ionisation_energies": [6.3e-15, 6.6e-15]}, "kT = 10 eV": {"value": 3.4e-14, "with_the_methods'_highest_and_lowest_ionisation_energies": [3.4e-14, 3.4e-14]}}, "on_G₀W₀'s_levels": {"G₀W₀_levels_[binding_eV,kinetic_eV,electrons,make-up]": [[9.9, 29.5, 1, "29% Si 3p, 28% O 2p"], [11.5, 47.5, 1, "76% O 2p"], [12.0, 49.2, 2, "80% O 2p"], [12.3, 51.6, 1, "78% O 2p"], [12.9, 48.9, 1, "66% O 2p"], [13.7, 47.5, 1, "64% O 2p"], [16.4, 21.0, 1, "37% Si 3s, 30% H 1s"], [17.3, 18.8, 1, "40% Si 3s, 33% H 1s"], [29.0, 73.1, 2, "76% O 2s"], [522.3, 793.9, 2, "100% O 1s", "DFT's"]], "BEB_cross_section_Å²": {"10 eV": 0.00388, "12 eV": 0.166, "15 eV": 0.849, "20 eV": 2.08, "30 eV": 3.75, "50 eV": 5.07, "70 eV": 5.34, "100 eV": 5.18, "200 eV": 4.12, "500 eV": 2.42, "1000 eV": 1.47}, "its_peak": {"eV": 73, "Å²": 5.34}, "BEB_rate_coefficient_for_Maxwellian_electrons_m³_per_s": {"kT = 2 eV": 1.3e-16, "kT = 3 eV": 1.1e-15, "kT = 5 eV": 7.3e-15, "kT = 10 eV": 3.8e-14}, "agreement": "Its first level, at 9.94 eV, is 2% above ωB97M-V's vertical ionisation energy. Its peak is 9% above that on Hartree–Fock's levels, and its rate at kT = 3 eV is 12% above theirs."}, "in_ωB97M-V": {"dipole_moment_D": 3.48, "mean_polarisability_Å³": 4.96}, "atoms_in_ωB97X-D3(BJ)_Å": "Si 0.000 0.000 0.000; O -1.424 -0.393 0.366; H 0.800 -0.903 -0.930", "run_times": ["ωB97X-D3(BJ) relaxations of a neutral species, with its vibrations, and its single points in four functionals and with spin–orbit coupling, and its ions at that structure, its Hartree–Fock orbitals and its dipole in small fields, in PySCF (3 atoms): 66 s on 4 vCPUs (AMD EPYC).", "ωB97X-D3(BJ) single points of a neutral and its cation, with the neutral's Hartree–Fock orbitals and G0W0 levels, in PySCF (3 atoms): 11 s on 4 vCPUs (AMD EPYC)."]}